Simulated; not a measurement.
{"fragment": "SiH2Br", "formula": "SiH2Br", "face": "HfSi(210)", "about": "Part of a network of reactions for the thermal atomic layer deposition of HfSi on itself. The slab was cut from the crystal at rev-vdW-DF2's lattice (a = 6.878, b = 3.778, c = 5.234 Å), and is 6.0 Å thick, with its lowest 42% of atoms held and Si outermost. In rev-vdW-DF2 it had the lowest surface energy of 39 endings of 9 low-index faces that aren't polar, each in its smallest cell, at chemical potentials midway between those of the film's equilibria with its two neighbouring solids. In rev-vdW-DF2's tests of this slab with Cl, CO and an adatom, a finer k-mesh than the energies' moved an energy of adsorption by up to 0.004 eV (0.2%), a wider cell (where the site was the same) by 0.009 eV (0.5%), and more held layers by 0.07 eV (4.1%), where the percentages are of those energies' mean size.", "method": "Plane-wave PAW DFT. rev-vdW-DF2 made the structures and vibrations, from starts that learned potentials proposed, and r²SCAN+rVV10, optB88-vdW and RPBE are single points on those structures. optB88-vdW is close kin to rev-vdW-DF2, so their agreement shows little, and RPBE has no dispersion, so it binds large fragments too weakly. A star marks what is adsorbed. Each fragment is alone in its cell on a clean face, where a film that grows is crowded and rough. Energies are electronic, with no zero-point energy unless they say so. The slab is Hf24Si24, with its lowest 20 atoms held, in a cell of 1.07 nm² by 22.5 Å, with a dipole correction. Its k-mesh is 2×2 shifted for structures and 3×3 for energies, which are extrapolated from a Gaussian smearing of 0.2 eV. Each energy had a search for lower electronic states. rev-vdW-DF2's also tested for a magnet, and the other methods have spin only where it found one. Free molecules and solids were relaxed in rev-vdW-DF2 too, in cells and meshes of their own, and each method has one cutoff for them and the slab. Atoms count as bonded within 1.22 times the sum of their covalent radii plus 0.1 Å, and hollows of different stacking aren't told apart. Wavenumbers are with the slab held still, so by the reduced mass the stretch of a bond to one of its atoms is too low, by up to about half where that atom is much the lighter.", "search": "The learned potential PET-MAD relaxed 40 starts, which were made by docking it at random sites. It then tried 16 changes to the lowest. Another learned potential relaxed 96 more starts. DFT relaxed 5 of the proposed structures.", "known_errors": ["Against 9 binding energies of H, O and small molecules on Ru, Rh and Ir, derived from measurements, the mean absolute error was 0.33 eV (29% of the mean size) in rev-vdW-DF2, 0.49 (43%) in r²SCAN+rVV10, 0.33 (29%) in optB88-vdW and 0.29 (25%) in RPBE. In rev-vdW-DF2, all of them were too strong. RPBE's error is mostly that of NH₃ and two alkanes, which it binds too weakly or not at all. In rev-vdW-DF2, 7 differences between them of over 0.2 eV (0.61 on average) were 25% off, and 100% had the right sign. So rev-vdW-DF2 missed our pass mark (0.2 eV and 25%, with differences under 50% off and 85% right in sign). Trends between faces are barely tested. No measured case had a halogen, a precursor or a large ligand, or was on Mo or a compound.", "A random 75 early fragments were searched again, about three times as hard and from another seed. In rev-vdW-DF2 that found a state over 0.1 eV lower (3% of a mean formation energy) in 6 of them, by at most 0.8 eV. The larger ones among them had had about 50 to 65 starts on PET-MAD, where later ones have 112."], "first_starts_that_became_something_else_on_PET-MAD": {"SiH2* + Br*": 17}, "formation_energy_eV": {"reaction": "SiH4(g) + HBr(g) → SiH2Br* + 1.5 H2(g)", "rev-vdW-DF2": -2.23, "r²SCAN+rVV10": -2.26, "optB88-vdW": -2.21, "RPBE": -1.37, "range": "0.89 eV, 44% of their mean size (0.05 eV without RPBE)", "signs": "agree"}, "in_rev-vdW-DF2": {"bonded": "Si to 2 Hf; H to 1 Hf; Br to 1 Hf", "bonds_to_the_slab_Å": {"Si1–Hf(s)": [2.61, 3.0], "H2–Hf(s)": [2.11], "Br4–Hf(s)": [2.78]}, "own_bonds_Å": {"Si1–H2": 1.61, "Si1–H3": 1.5, "Si1–Br4": 2.56}, "bader_charge_e": -0.72, "bader_charges_e": {"Si1": 1.16, "H2": -0.66, "H3": -0.62, "Br4": -0.6}, "work_function_eV": {"clean": 4.4, "with_it": 4.65}, "d_band_centre_of_the_bonded_atoms_when_clean_eV": 1.4, "largest_move_of_a_slab_atom_Å": 0.22, "wavenumbers_cm-1": "51 66 105 168 176 273 466 601 670 1118 1539 2082", "poses_and_their_eV_above_it_on_the_structures_mesh": [["Si to 2 Hf; H to 1 Hf; Br to 1 Hf", 0.0], ["Si to 2 Hf and 1 Si; H to 1 Hf; Br to 1 Hf", 0.02], ["Si to 2 Hf and 1 Si; H to 1 Hf; Br to 1 Hf", 0.22], ["Si to 2 Hf and 2 Si; H to 1 Hf; Br to 1 Hf", 0.36], ["Si to 2 Hf; Br to 1 Hf", 0.41]], "structure_Å": "Si1 0.00 0.00 1.52; H2 -0.52 -1.53 1.57; H3 0.62 0.01 2.89; Br4 -2.18 1.08 2.31; Hf(s) 0.55 0.87 -0.88; Hf(s) -0.10 -2.37 -0.32; Hf(s) -2.44 2.17 -0.23"}, "run_times": ["a search for a fragment's poses with the learned potential PET-MAD (52 atoms): 119 s on 16 vCPUs (AMD EPYC).", "relaxations with a learned potential, and not DFT (52 atoms): 11 s on one shared H100.", "rev-vdW-DF2 relaxation of a slab, 6 runs (48 to 52 atoms): 49 to 176 s each on 16 vCPUs (AMD EPYC, Intel Xeon).", "rev-vdW-DF2 single point on a slab, with a search for lower electronic states, 4 runs (48 to 52 atoms): 25 to 248 s each on 16 vCPUs (AMD EPYC, Intel Xeon).", "r²SCAN+rVV10 single point on a slab, with a search for lower electronic states, 2 runs (48 to 52 atoms): 90 to 296 s each on 16 vCPUs (AMD EPYC, Intel Xeon).", "optB88-vdW single point on a slab, with a search for lower electronic states, 2 runs (48 to 52 atoms): 41 to 50 s each on 16 vCPUs (AMD EPYC).", "RPBE single point on a slab, with a search for lower electronic states, 2 runs (48 to 52 atoms): 24 to 91 s each on 16 vCPUs (AMD EPYC, Intel Xeon).", "rev-vdW-DF2 force constants of an adsorbate by finite differences in the DFT code (52 atoms): 225 s on 16 vCPUs (AMD EPYC)."]}